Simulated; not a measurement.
{"material": "Sc₃In on c-BN(110)", "family": "contacts to nitride semiconductors", "design": {"semiconductor": "c-BN", "face": "(110)", "contact": "Sc3In"}, "name": "Sc₃In on c-BN(110)", "semiconductor": "c-BN", "semiconductor_face": "(110)", "contact": "Sc3In", "contact_structure": "relaxed from COD 2310365", "contact_space_group": "P6_3/mmc", "spin": "none, so any magnetic order is left out", "terminating_element": null, "segregated_element": null, "method": "Periodic cells of alternating semiconductor and contact, each with two interfaces and its own orientation of the contact, which takes the strain. The learned potential PET-MAD chose each cell's endings and arrangement. Our DFT code then relaxed all but the semiconductor's middle in r²SCAN (PAW, 480 eV). A barrier joins r²SCAN's Fermi level to the bulk's HSE06 band edges through the electrostatic potential in that middle, with spin–orbit coupling in the valence edge. It and the interface energy are means of the cell's two interfaces. The interface energy is against the bulk semiconductor and the strained contact, whose strain energy is the learned potential's, at the chemical potentials given, which are in the middle of any range that is left free, and against the pure element for any added atoms. That with no reservoir has each cell at the potentials that favour it least, of those that the two crystals allow. A relaxation has settled once its forces are under 0.12 eV/Å and the next step promises under 0.03 eV, or once they are under 0.35 eV/Å and two steps have gained under 0.03 eV.", "check_against_measurements": {"summary": "This method failed its comparison with measurements on such contacts. Against published electron barriers of 13 contacts on GaN and AlN, it was 1.16 eV off (root mean square), though studies of n-type and p-type layers differ by more than that among themselves. Within one study, the difference between two contacts was 1.00 eV off, which is worse than the 0.42 eV of predicting none. AlGaN₂, BN, most compounds and interface energies are unchecked. That comparison came before the search was made to favour stoichiometric faces, and a rerun of most of its cases was still worse than predicting none. The calculated gaps of GaN and AlN are 3.15 and 5.61 eV, against a measured 3.43 (Liu et al., MRS Proceedings) and 6.02 (Physical Review B 82, 075208, 2010). So these values are this method's, and aren't known to be a real contact's.", "properties": {}}, "notes": ["every interface is clean and at 0 K; the search lets the outer 3 to 4 Å of each crystal mix, which for a reactive metal can take up most or all of the contact, as that may be only 11 Å thick", "the search is short and can miss the lowest arrangement, and the barriers have no image lowering or band bending", "the k-mesh is shifted to leave out the zone's centre, so states at a band's very edge aren't sampled; a negative barrier means that the Fermi level lies in the band, and its size is rough", "VASP supplied the band edges' small steps from the k-mesh to the true extrema, and the spin–orbit shift", "in choosing the cells, any more or less N than a stoichiometric face has was priced at whichever end of the semiconductor's range of chemical potentials favours it least"], "caution": "Some of these results are doubtful; see the notes after them.", "electron_barrier_eV": 3.05, "hole_barrier_eV": 2.73, "hse06_band_gap_eV": 5.78, "interface_energy_J_per_m2": 1.0, "interface_energy_with_no_reservoir_J_per_m2": 2.09, "values_are": "means over the cells", "cells_without_a_result": 0, "barrier_standard_error_eV": 0.54, "barrier_standard_error_is": "from the difference between a cell's two interfaces", "chemical_potentials_against_the_elements_eV": {"B": -1.32, "N": -1.32, "Sc": -0.24, "In": -0.73}, "cells": [{"contact_face": "(11-20)", "contact_strains_percent": [-1.3, -2.8], "area_angstrom2": 55.4, "formula": "B74In8N79Sc28", "electron_barrier_eV": 3.05, "hole_barrier_eV": 2.73, "interface_energy_J_per_m2": 1.0, "rough_electron_barriers_at_the_semiconductors_upper_and_lower_faces_from_the_field_in_its_middle_eV": [2.51, 3.59], "k_mesh": [6, 4, 1], "largest_force_eV_per_angstrom": 0.247, "relaxation_settled": true, "thickest_mixed_layer_angstrom": 2.3, "contact_atoms": 36, "contact_atoms_over_3.6_angstrom_from_the_semiconductors": 21, "structure_from_the_learned_potential": {"lattice_angstrom": [[5.11, 0.0, 0.0], [0.0, 10.84, 0.0], [-2.525, -2.565, 31.548]], "species": ["Sc", "Sc", "Sc", "Sc", "In", "In", "N", "Sc", "Sc", "Sc", "Sc", "Sc", "Sc", "N", "N", "N", "B", "N", "N", "B", "B", "B", "N", "B", "B", "N", "B", "N", "B", "N", "N", "N", "B", "N", "N", "N", "B", "B", "B", "N", "B", "N", "N", "B", "B", "N", "N", "N", "N", "N", "N", "B", "B", "B", "B", "B", "B", "N", "N", "N", "N", "N", "N", "B", "B", "B", "B", "B", "B", "N", "N", "N", "N", "N", "N", "B", "B", "B", "B", "B", "B", "N", "N", "N", "N", "N", "N", "B", "B", "B", "B", "B", "B", "N", "N", "N", "N", "N", "N", "B", "B", "B", "B", "B", "B", "N", "N", "N", "N", "N", "N", "B", "B", "B", "B", "B", "B", "B", "B", "N", "N", "N", "B", "B", "N", "N", "B", "B", "N", "B", "B", "N", "N", "B", "B", "N", "N", "B", "N", "N", "B", "B", "B", "N", "N", "B", "B", "N", "N", "N", "B", "B", "N", "B", "B", "B", "B", "N", "N", "N", "N", "N", "N", "B", "Sc", "Sc", "N", "Sc", "Sc", "In", "Sc", "In", "Sc", "Sc", "Sc", "Sc", "Sc", "In", "In", "Sc", "Sc", "Sc", "Sc", "Sc", "Sc", "In", "In", "Sc", "Sc"], "cartesian_positions_angstrom": [[3.782, 7.238, -11.858], [1.203, 10.725, -11.377], [3.792, 1.68, -11.338], [1.243, 5.155, -11.382], [1.23, 7.953, -10.432], [3.792, 4.323, -10.069], [5.052, 0.826, -9.924], [1.248, 2.37, -9.416], [4.032, 9.855, -9.343], [3.819, 6.919, -8.833], [3.908, 1.469, -7.8], [1.288, 4.929, -7.763], [1.299, 8.377, -7.687], [4.869, 10.028, -7.17], [0.152, 2.794, -7.159], [2.494, 2.799, -7.149], [3.923, 8.94, -7.112], [5.061, 6.415, -7.099], [2.621, 6.41, -7.096], [1.328, 2.03, -6.819], [3.842, 5.664, -6.814], [5.054, 10.793, -5.805], [1.276, 0.864, -5.825], [2.561, 3.64, -5.784], [0.031, 3.64, -5.779], [3.851, 4.533, -5.795], [0.021, 7.226, -5.728], [3.826, 8.164, -5.749], [2.553, 7.23, -5.721], [3.81, 0.843, -5.716], [1.284, 8.077, -5.661], [1.29, 4.469, -5.689], [2.55, 0.176, -5.49], [2.536, 9.924, -4.494], [0.002, 9.925, -4.492], [5.102, 2.696, -4.5], [3.843, 9.037, -4.471], [1.285, 5.401, -4.484], [3.835, 1.805, -4.474], [2.569, 2.706, -4.491], [1.26, 9.014, -4.462], [2.574, 6.306, -4.467], [5.103, 6.312, -4.468], [3.841, 5.423, -4.439], [1.276, 1.844, -4.425], [3.832, 4.517, -3.194], [3.832, 8.13, -3.194], [3.832, 0.903, -3.194], [1.278, 4.517, -3.194], [1.278, 8.13, -3.194], [1.278, 0.903, -3.194], [0.0, 7.227, -3.194], [0.0, 0.0, -3.194], [0.0, 3.613, -3.194], [2.555, 7.227, -3.194], [2.555, 0.0, -3.194], [2.555, 3.613, -3.194], [0.0, 6.323, -1.916], [0.0, 9.936, -1.916], [0.0, 2.71, -1.916], [2.555, 6.323, -1.916], [2.555, 9.936, -1.916], [2.555, 2.71, -1.916], [1.278, 9.033, -1.916], [1.278, 1.807, -1.916], [1.278, 5.42, -1.916], [3.832, 9.033, -1.916], [3.832, 1.807, -1.916], [3.832, 5.42, -1.916], [1.278, 8.13, -0.639], [1.278, 0.903, -0.639], [1.278, 4.517, -0.639], [3.832, 8.13, -0.639], [3.832, 0.903, -0.639], [3.832, 4.517, -0.639], [2.555, 0.0, -0.639], [2.555, 3.613, -0.639], [2.555, 7.227, -0.639], [5.11, 0.0, -0.639], [5.11, 3.613, -0.639], [5.11, 7.227, -0.639], [2.555, 9.936, 0.639], [2.555, 2.71, 0.639], [2.555, 6.323, 0.639], [0.0, 9.936, 0.639], [0.0, 2.71, 0.639], [0.0, 6.323, 0.639], [3.832, 1.807, 0.639], [3.832, 5.42, 0.639], [3.832, 9.033, 0.639], [1.278, 1.807, 0.639], [1.278, 5.42, 0.639], [1.278, 9.033, 0.639], [3.832, 0.903, 1.916], [3.832, 4.517, 1.916], [3.832, 8.13, 1.916], [1.278, 0.903, 1.916], [1.278, 4.517, 1.916], [1.278, 8.13, 1.916], [0.0, 3.613, 1.916], [0.0, 7.227, 1.916], [0.0, 0.0, 1.916], [2.555, 3.613, 1.916], [2.555, 7.227, 1.916], [2.555, 0.0, 1.916], [0.0, 2.71, 3.194], [0.0, 6.323, 3.194], [0.0, 9.936, 3.194], [2.555, 2.71, 3.194], [2.555, 6.323, 3.194], [2.555, 9.936, 3.194], [1.278, 5.42, 3.194], [1.278, 9.033, 3.194], [1.278, 1.807, 3.194], [3.832, 5.42, 3.194], [3.832, 9.033, 3.194], [3.832, 1.807, 3.194], [5.112, 7.237, 4.445], [2.561, 7.236, 4.442], [3.834, 8.136, 4.466], [1.277, 4.498, 4.468], [1.282, 8.136, 4.464], [0.002, 3.592, 4.458], [2.561, 3.6, 4.458], [3.839, 4.505, 4.461], [3.832, 0.893, 4.482], [2.551, -0.007, 4.482], [0.005, -0.007, 4.479], [1.277, 0.897, 4.497], [1.279, 5.423, 5.685], [3.833, 5.424, 5.685], [0.01, 6.299, 5.712], [2.546, 6.301, 5.71], [1.277, 9.044, 5.715], [3.835, 1.788, 5.728], [2.558, 2.698, 5.759], [5.114, 2.696, 5.761], [3.835, 9.026, 5.768], [5.112, 9.936, 5.783], [2.553, 9.93, 5.781], [1.283, 1.783, 5.783], [5.086, 7.23, 6.936], [2.572, 7.228, 6.939], [3.829, 8.035, 6.957], [1.273, 8.085, 7.011], [2.561, 3.627, 7.003], [5.106, 3.626, 7.005], [3.833, 4.522, 7.004], [1.278, 4.525, 7.045], [3.828, 0.851, 7.102], [5.108, 10.802, 7.121], [2.55, 10.8, 7.116], [1.274, 0.88, 7.131], [3.833, 1.992, 8.032], [1.28, 9.159, 8.056], [1.28, 5.66, 8.066], [3.835, 5.552, 8.098], [2.582, 2.733, 8.285], [5.082, 2.738, 8.288], [5.091, 6.289, 8.33], [2.579, 6.29, 8.33], [0.073, 9.85, 8.418], [2.486, 9.854, 8.418], [1.275, 1.895, 8.427], [3.833, 8.442, 9.103], [1.279, 3.968, 9.924], [1.272, 1.669, 10.002], [1.28, 10.452, 10.106], [3.836, 2.432, 10.299], [1.278, 7.396, 11.53], [3.837, 5.475, 11.292], [3.834, 10.885, 12.078], [1.275, 1.864, 12.05], [3.833, 8.061, 13.089], [1.281, 9.962, 13.427], [1.28, 4.876, 13.134], [3.832, 2.883, 13.543], [1.28, 1.843, 15.126], [3.83, 5.551, 14.93], [3.84, 10.835, 15.106], [1.272, 7.371, 15.043], [1.274, 4.594, 16.444], [3.834, 2.681, 16.766], [3.831, 8.186, 16.696], [1.286, 10.014, 16.824], [1.272, 7.311, 18.234], [3.837, 10.845, 18.388], [3.824, 5.443, 18.107], [1.28, 1.873, 18.298]]}, "structure_relaxed_in_r2scan": {"lattice_angstrom": [[5.11, 0.0, 0.0], [0.0, 10.84, 0.0], [-2.571, -2.652, 31.487]], "species": ["Sc", "Sc", "Sc", "Sc", "In", "In", "N", "Sc", "Sc", "Sc", "Sc", "Sc", "Sc", "N", "N", "N", "B", "N", "N", "B", "B", "B", "N", "B", "B", "N", "B", "N", "B", "N", "N", "N", "B", "N", "N", "N", "B", "B", "B", "N", "B", "N", "N", "B", "B", "N", "N", "N", "N", "N", "N", "B", "B", "B", "B", "B", "B", "N", "N", "N", "N", "N", "N", "B", "B", "B", "B", "B", "B", "N", "N", "N", "N", "N", "N", "B", "B", "B", "B", "B", "B", "N", "N", "N", "N", "N", "N", "B", "B", "B", "B", "B", "B", "N", "N", "N", "N", "N", "N", "B", "B", "B", "B", "B", "B", "N", "N", "N", "N", "N", "N", "B", "B", "B", "B", "B", "B", "B", "B", "N", "N", "N", "B", "B", "N", "N", "B", "B", "N", "B", "B", "N", "N", "B", "B", "N", "N", "B", "N", "N", "B", "B", "B", "N", "N", "B", "B", "N", "N", "N", "B", "B", "N", "B", "B", "B", "B", "N", "N", "N", "N", "N", "N", "B", "Sc", "Sc", "N", "Sc", "Sc", "In", "Sc", "In", "Sc", "Sc", "Sc", "Sc", "Sc", "In", "In", "Sc", "Sc", "Sc", "Sc", "Sc", "Sc", "In", "In", "Sc", "Sc"], "cartesian_positions_angstrom": [[3.822, 7.346, -11.805], [1.266, 10.855, -11.341], [3.872, 1.831, -11.329], [1.29, 5.258, -11.322], [1.279, 8.059, -10.34], [3.844, 4.467, -10.036], [5.082, 0.949, -9.878], [1.232, 2.494, -9.321], [4.053, 9.968, -9.396], [3.837, 7.046, -8.685], [3.886, 1.412, -7.727], [1.289, 5.021, -7.735], [1.422, 8.89, -7.594], [4.934, 10.153, -7.175], [0.131, 2.77, -7.149], [2.463, 2.772, -7.157], [3.774, 9.217, -7.037], [5.036, 6.397, -7.066], [2.635, 6.401, -7.062], [1.306, 2.042, -6.757], [3.836, 5.647, -6.752], [5.076, 10.866, -5.791], [1.286, 0.906, -5.777], [2.541, 3.626, -5.769], [0.022, 3.625, -5.767], [3.836, 4.509, -5.782], [0.005, 7.269, -5.762], [3.817, 8.201, -5.758], [2.547, 7.258, -5.74], [3.816, 0.863, -5.675], [1.277, 8.09, -5.694], [1.279, 4.469, -5.688], [2.59, 0.037, -5.68], [2.545, 9.93, -4.468], [0.014, 9.934, -4.486], [5.098, 2.696, -4.48], [3.838, 9.051, -4.475], [1.278, 5.415, -4.497], [3.827, 1.796, -4.483], [2.565, 2.702, -4.475], [1.273, 9.026, -4.482], [2.564, 6.32, -4.467], [5.098, 6.322, -4.475], [3.832, 5.435, -4.44], [1.278, 1.82, -4.445], [3.832, 4.517, -3.194], [3.832, 8.13, -3.194], [3.832, 0.903, -3.194], [1.278, 4.517, -3.194], [1.278, 8.13, -3.194], [1.278, 0.903, -3.194], [0.0, 7.227, -3.194], [0.0, 0.0, -3.194], [0.0, 3.613, -3.194], [2.555, 7.227, -3.194], [2.555, 0.0, -3.194], [2.555, 3.613, -3.194], [0.0, 6.323, -1.916], [0.0, 9.936, -1.916], [0.0, 2.71, -1.916], [2.555, 6.323, -1.916], [2.555, 9.936, -1.916], [2.555, 2.71, -1.916], [1.278, 9.033, -1.916], [1.278, 1.807, -1.916], [1.278, 5.42, -1.916], [3.832, 9.033, -1.916], [3.832, 1.807, -1.916], [3.832, 5.42, -1.916], [1.278, 8.13, -0.639], [1.278, 0.903, -0.639], [1.278, 4.517, -0.639], [3.832, 8.13, -0.639], [3.832, 0.903, -0.639], [3.832, 4.517, -0.639], [2.555, 0.0, -0.639], [2.555, 3.613, -0.639], [2.555, 7.227, -0.639], [5.11, 0.0, -0.639], [5.11, 3.613, -0.639], [5.11, 7.227, -0.639], [2.555, 9.936, 0.639], [2.555, 2.71, 0.639], [2.555, 6.323, 0.639], [0.0, 9.936, 0.639], [0.0, 2.71, 0.639], [0.0, 6.323, 0.639], [3.832, 1.807, 0.639], [3.832, 5.42, 0.639], [3.832, 9.033, 0.639], [1.278, 1.807, 0.639], [1.278, 5.42, 0.639], [1.278, 9.033, 0.639], [3.832, 0.903, 1.916], [3.832, 4.517, 1.916], [3.832, 8.13, 1.916], [1.278, 0.903, 1.916], [1.278, 4.517, 1.916], [1.278, 8.13, 1.916], [0.0, 3.613, 1.916], [0.0, 7.227, 1.916], [0.0, 0.0, 1.916], [2.555, 3.613, 1.916], [2.555, 7.227, 1.916], [2.555, 0.0, 1.916], [0.0, 2.71, 3.194], [0.0, 6.323, 3.194], [0.0, 9.936, 3.194], [2.555, 2.71, 3.194], [2.555, 6.323, 3.194], [2.555, 9.936, 3.194], [1.278, 5.42, 3.194], [1.278, 9.033, 3.194], [1.278, 1.807, 3.194], [3.832, 5.42, 3.194], [3.832, 9.033, 3.194], [3.832, 1.807, 3.194], [5.104, 7.235, 4.452], [2.56, 7.233, 4.452], [3.831, 8.134, 4.459], [1.28, 4.496, 4.458], [1.278, 8.131, 4.46], [-0.002, 3.601, 4.465], [2.557, 3.595, 4.469], [3.831, 4.505, 4.463], [3.836, 0.898, 4.483], [2.555, -0.004, 4.492], [0.002, -0.009, 4.495], [1.277, 0.896, 4.496], [1.278, 5.428, 5.68], [3.833, 5.425, 5.712], [0.009, 6.309, 5.708], [2.548, 6.309, 5.709], [1.278, 9.046, 5.719], [3.836, 1.802, 5.739], [2.554, 2.705, 5.762], [5.112, 2.713, 5.758], [3.835, 9.026, 5.78], [5.112, 9.936, 5.787], [2.556, 9.932, 5.778], [1.276, 1.795, 5.793], [5.086, 7.237, 6.967], [2.582, 7.237, 6.968], [3.834, 8.052, 6.963], [1.278, 8.102, 6.998], [2.567, 3.653, 7.021], [5.096, 3.656, 7.021], [3.831, 4.54, 7.015], [1.278, 4.553, 7.027], [3.829, 0.871, 7.093], [5.116, 10.821, 7.136], [2.55, 10.812, 7.131], [1.282, 0.901, 7.129], [3.833, 1.988, 8.061], [1.279, 9.178, 8.038], [1.279, 5.718, 8.014], [3.834, 5.508, 8.218], [2.576, 2.767, 8.273], [5.087, 2.769, 8.274], [5.1, 6.314, 8.315], [2.568, 6.315, 8.315], [0.081, 9.88, 8.396], [2.476, 9.88, 8.398], [1.276, 1.935, 8.415], [3.834, 8.471, 9.091], [1.266, 4.037, 9.854], [1.278, 1.732, 9.992], [1.278, 10.49, 10.112], [3.824, 2.546, 10.294], [1.271, 7.426, 11.491], [3.825, 5.495, 11.342], [3.83, 10.959, 12.064], [1.272, 1.91, 12.043], [3.826, 8.142, 13.041], [1.276, 10.026, 13.436], [1.27, 4.892, 13.117], [3.827, 2.922, 13.576], [1.274, 1.916, 15.129], [3.824, 5.624, 14.876], [3.831, 10.903, 15.1], [1.268, 7.432, 15.017], [1.267, 4.685, 16.412], [3.831, 2.744, 16.784], [3.824, 8.24, 16.654], [1.274, 10.087, 16.826], [1.263, 7.358, 18.241], [3.836, 10.896, 18.407], [3.81, 5.498, 18.096], [1.285, 1.94, 18.28]]}}], "notes_on_the_results": {"notes": ["in cell 1 one or more of the contact's atoms have at least four N neighbours, as in their nitride, which the mixed layer's thickness can miss; the barrier is that of this reacted interface", "in cell 1 the two interfaces together hold much more N than the semiconductor's formula gives, as the search could add and remove atoms; a real contact with less N to draw on could have another barrier", "in its cell the two crystals have mixed, so the interface isn't abrupt: the barrier there is that of the mixed layer found, and not of the contact's own crystal and face, and the interface energy includes the heat of that reaction, as far as this thin cell and short search let it go", "the search could add or remove atoms at the chemical potentials given, as if from a reservoir, and the interface energy includes what that gained; had the two crystals been their only source, with pure elements left over, the same cells would give 2.09 J/m², or less if those elements reacted in turn"]}, "run_times": ["structure search with the learned potential PET-MAD (189 atoms): 1,650 s on 16 vCPUs (AMD EPYC).", "r²SCAN relaxation in our DFT code (189 atoms): 660 s on 16 vCPUs (AMD EPYC).", "r²SCAN single point in our DFT code (189 atoms): 1,100 s on 16 vCPUs (Intel Xeon)."]}